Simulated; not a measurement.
{"formula": "TiV2Cr2", "space_group": "Cmcm", "property": "electric field gradients and quadrupole couplings", "method": {"name": "r²SCAN", "program": "dft", "known_error": "In our tests on 74 crystals, none a known magnet or with a U, 83 quadrupole couplings lay typically 10% from the measured ones, but small ones can be far off, and in four salts with nearly degenerate d orbitals Fe's Mössbauer splittings were mostly 1.6 to 3 times too large."}, "notes": ["The gradients are for atoms at rest. Vzz is the tensor's principal value of largest size. A coupling is the size of eQVzz/h, for the isotope's tabulated quadrupole moment Q (Stone, IAEA, INDC(NDS)-0833, 2021). A site's number counts its element's sites in the structure's order.", "The gradients are those of the magnetic state, whose order, uneven filling of the orbitals or slight distortion can give a site a gradient or an asymmetry that the structure's symmetry forbids. Where it makes a site's atoms differ, the largest is given. An NQR line leaves out the hyperfine field of that order, which would split it.", "The remaining notes are on the crystal's structure and ground state.", "r²SCAN puts the magnetic metals Cr, Fe and Co too low in energy beside many of their compounds, so one that has been made can seem unstable, most of all where that element is among its competing phases.", "r²SCAN can give a metal moments that are too large, or that the real one lacks, and can choose the wrong order."], "caution": "Some of these results are doubtful; see the notes after them.", "values": {"sites": {"Ti": {"Vzz_1e21_V_per_m2": -1.04, "asymmetry": 0.97, "isotope": "49Ti", "quadrupole_coupling_size_MHz": 6.22, "highest_NQR_line_MHz": 1.2}, "V1": {"Vzz_1e21_V_per_m2": -0.57, "asymmetry": 0.43, "Vzz_axis": "along a", "isotope": "51V", "quadrupole_coupling_size_MHz": 0.721, "highest_NQR_line_MHz": 0.152}, "V2": {"Vzz_1e21_V_per_m2": 0.39, "asymmetry": 0.06, "Vzz_axis": "along b", "isotope": "51V", "quadrupole_coupling_size_MHz": 0.488, "highest_NQR_line_MHz": 0.105}, "Cr1": {"Vzz_1e21_V_per_m2": 1.78, "asymmetry": 0.2, "isotope": "53Cr", "quadrupole_coupling_size_MHz": 6.44, "highest_NQR_line_MHz": 3.24}, "Cr2": {"Vzz_1e21_V_per_m2": -1.68, "asymmetry": 0.44, "isotope": "53Cr", "quadrupole_coupling_size_MHz": 6.1, "highest_NQR_line_MHz": 3.15}}}, "structure": {"cell": {"a": 3.02, "b": 21.211, "c": 4.299}, "sites": [["Ti", "4c", 0, 0.1491, 0.25], ["V", "4c", 0, 0.7577, 0.25], ["V", "4c", 0, 0.9493, 0.25], ["Cr", "4c", 0, 0.352, 0.25], ["Cr", "4c", 0, 0.5463, 0.25]], "relaxed_in": "r²SCAN", "starting_structure": "a calculated one from the Alexandria database"}, "ground_state": {"method": "r²SCAN", "program": "dft", "energy_above_hull_meV_per_atom": 65, "magnetic_order": "antiferromagnetic"}, "notes_on_the_results": {"notes": ["At V2, a coarser mesh of k-points changes the gradient by 8%.", "By Löwdin's projections, V1's d orbitals hold 3.99 electrons, and dxy + dx²−y² − (dxz + dyz)/2 − dz² is −0.02, with z along the axis of Vzz; V2's d orbitals hold 3.93 electrons, and dxy + dx²−y² − (dxz + dyz)/2 − dz² is −0.03, with z along the axis of Vzz. These counts move charge from anions to cations, so they compare only between sites with like neighbours, and to about 0.03 electron. A positive imbalance makes Vzz more positive, but uneven p orbitals, which aren't counted, often outweigh it.", "At Ti, Cr1 and Cr2, a coarser mesh of k-points may change the gradient by up to a quarter, or by 0.04 × 10²¹ V/m² where it is small.", "Where the asymmetry is near 1, Vzz's sign and axis say little."]}, "run_times": {"this_property": ["r²SCAN single point with electric field gradients, 2 runs (20 atoms, spin-polarised): 3.1 min (320 k-points) and 5.9 min (660 k-points) on 16 vCPUs (Intel Xeon).", "r²SCAN single point (20 atoms, 360 k-points, spin-polarised): 3.8 min on 16 vCPUs (Intel Xeon).", "Together these used 3.4 vCPU-hours."]}}